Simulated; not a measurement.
{"subject": "a clean grain boundary", "material": "Sn (β-tin)", "boundary": "(321) twin boundary", "method": "Plane-wave PAW DFT in our DFT code, at 0 K, without vibrations or spin–orbit coupling. The cell is a periodic bicrystal of 40 atoms, with two equivalent boundaries about 15 Å apart. r²SCAN relaxed its atoms (to 0.01 eV/Å, from a shaken start in place of the program's test for saddles) and its third vector, with the other two held at r²SCAN's bulk lattice. The boundary's energy is the bicrystal's excess over the perfect crystal, on the same k-points in the plane. The work of separation is the energy to part one boundary into two faces in the same repeat, so it has no plastic work and no larger reconstruction. The faces are as the cut leaves them, and may keep part of the boundary. r²SCAN relaxed the faces on a coarser mesh, and their energy is on the bicrystal's. The values in PBEsol and RPBE are single points on r²SCAN's structures, scaled evenly to each method's own bulk volume. The bicrystal's mesh has 84 k-points, a Gaussian smearing of 0.15 eV is extrapolated to none, and the smooth cutoff's middle is 450 eV in r²SCAN, 450 eV in PBEsol and 450 eV in RPBE. The search for lower electronic states was on for these energies.", "search": "Potentials only proposed the structures. 10,968 trials, many with annealing, varied the grains' slide and the boundary's number of atoms, in repeats of up to 3 coincidence cells. Most ran on the learned potential NEP89, and the learned potential PET-MAD ranked the best. The first two searches, which were independent, ended on the same energy. r²SCAN relaxed 6 candidates, and this is the lowest that ended soundly, or the simplest within 0.003 J/m² plus 0.7% of it. The cut is the weakest that the potential found among 16 flat and wavy ones, with the two weakest compared in r²SCAN.", "lab_check": "This sort missed its lab check, of clean boundaries in metals. The median of three of our higher-energy boundaries stood for a polycrystal. The energies were measured hot, and ours are at 0 K. Works of separation are unchecked.", "our_tests": "These are of samples from all our crystals. Of 62 boundaries searched again, about three times as long and from other seeds, 4 fell by 3 to 5% in energy and no other by over 1%. In 30, grains 1.7 times as thick changed the energy by 1.3% on average (at most 6.5%), and the excess volume by 0.03 Å (10% of its mean). Relaxing 13 again, with no symmetry and the program's own tolerances and test for saddles, left 12 within 0.5%, while one grain of the other transformed. On six, VASP's r²SCAN was within 3% of our DFT code's in the work of separation, and in the energy within 4%, or 0.003 J/m² for a twin of 0.02.", "doubts": ["In our r²SCAN single points α-tin lies about 0.12 eV an atom below β-tin, and the simple hexagonal form only 0.006 above, so open or wide cores may be favoured.", "Some of these results are doubtful; see the notes after them."], "geometry": {"relation": "The upper grain is the lower one turned by 180° about the boundary's normal.", "disorientation_deg": 58, "lower_grain's_directions": {"x": "[01-2]"}, "r²SCAN_lattice_constants_A": [5.883, 5.883, 3.189], "in_series": ["twins by 180° about the boundary's normal"]}, "boundary_energy_J_m2": {"r²SCAN": 0.223, "PBEsol": 0.271, "RPBE": 0.162}, "work_of_separation_J_m2": {"r²SCAN": 0.86, "PBEsol": 1.02, "RPBE": 0.56}, "r²SCAN_plain_faces": {"about": "r²SCAN relaxed the perfect crystal's slab, 14 Å thick or more and in its smallest repeat, at the flat cut on this plane that the potential found weakest. Where the grains' planes differ, it's the mean of their two slabs. The work to those faces is the work of that cleaving less the boundary's energy. "}, "r²SCAN_form": {"about": "A bond joins atoms within 4.12 Å. An atom is disturbed if its nearest shells, of twelve or more atoms, lie, as a root mean square, over a tenth of the shortest bond from their places in either grain. A hole's radius is the distance from its middle to the nearest nucleus. Counts are for one boundary.", "excess_volume_A3_per_A2": 0.28, "repeat_in_coincidence_cells": 1, "repeat's_area_A2": 38.0, "the_boundary's_plane_is": "no mirror or glide plane", "disturbed_atoms_per_nm2": 29.0, "net_bonds_missing_per_nm2": 10.5, "bonds_cut_in_separation_per_nm2": 29.0, "shortest_distances_A": {"bicrystal": {"Sn–Sn": 2.96}, "bulk": {"Sn–Sn": 3.05}}, "roomiest_hole's_radius_A": {"bicrystal": 2.78, "bulk": 2.27}}, "r²SCAN_sites": {"about": "The 12 most disturbed of the boundary's unlike sites, and then the bulk's.", "columns": ["element", "height_over_the_boundary_A", "in_each_repeat", "bonds", "shortest_bond_A", "mean_bond_A", "voronoi_volume_A3", "bader_charge_e"], "rows": [["Sn", 0.05, 1, 9, 2.99, 3.42, 30.4, 0.0], ["Sn", 0.03, 1, 8, 2.96, 3.23, 28.1, -0.02], ["Sn", -1.2, 1, 8, 2.99, 3.29, 29.0, -0.02], ["Sn", -1.96, 1, 9, 2.96, 3.38, 28.6, 0.01], ["Sn", 1.49, 1, 9, 2.97, 3.42, 30.7, 0.02], ["Sn", 1.98, 1, 11, 3.0, 3.44, 27.8, 0.03], ["Sn", -3.08, 1, 9, 3.0, 3.34, 28.6, 0.01], ["Sn", 2.82, 1, 9, 3.0, 3.35, 28.4, -0.02], ["Sn", -2.8, 1, 10, 2.98, 3.38, 28.4, 0.01], ["Sn", 3.29, 1, 10, 2.97, 3.35, 26.9, -0.03], ["Sn", -4.36, 1, 10, 3.0, 3.35, 27.1, -0.02], ["Sn", 4.75, 1, 10, 3.04, 3.37, 27.6, 0.01], ["Sn", "bulk", null, 10, 3.05, 3.37, 27.6, 0.0]]}, "r²SCAN_other_forms": [{"repeat_in_coincidence_cells": 1, "boundary_energy_J_m2": 0.229, "excess_volume_A3_per_A2": 0.14}], "r²SCAN_structure": {"about": "The relaxed bicrystal, in Cartesian Å. One boundary lies at z = 14.81, and the other at about 0.", "cell": [[8.677, 0.0, 0.0], [0.823, 4.379, 0.0], [0.0, 0.0, 29.623]], "atoms": ["Sn 3.44 0.63 0.03", "Sn 6.48 0.56 0.05", "Sn 1.15 2.06 1.49", "Sn 4.76 2.64 1.98", "Sn 7.47 3.63 2.82", "Sn 2.36 4.11 3.29", "Sn 4.21 0.82 4.35", "Sn 7.83 1.28 4.75", "Sn 1.81 2.45 5.79", "Sn 5.57 2.88 6.18", "Sn 8.18 4.00 7.27", "Sn 2.34 0.08 7.67", "Sn 4.95 1.26 8.69", "Sn 8.70 1.64 9.14", "Sn 2.65 2.84 10.18", "Sn 6.40 3.28 10.45", "Sn 8.99 4.38 11.74", "Sn 3.22 0.50 12.01", "Sn 5.87 1.56 12.85", "Sn 0.97 2.04 13.61", "Sn 6.06 3.75 14.85", "Sn 3.02 3.82 14.86", "Sn 8.35 2.32 16.30", "Sn 4.74 1.74 16.80", "Sn 2.03 0.75 17.63", "Sn 7.14 0.26 18.10", "Sn 5.29 3.55 19.16", "Sn 1.67 3.10 19.56", "Sn 7.69 1.93 20.60", "Sn 3.93 1.49 21.00", "Sn 1.31 0.37 22.09", "Sn 7.16 4.30 22.48", "Sn 4.55 3.12 23.50", "Sn 0.80 2.73 23.95", "Sn 6.85 1.54 24.99", "Sn 3.10 1.10 25.27", "Sn 0.51 0.00 26.55", "Sn 6.28 3.88 26.82", "Sn 3.63 2.82 27.67", "Sn 8.53 2.34 28.42"]}, "notes_on_the_results": {"doubts": ["With all its atoms free, the cleaved cell's thin grains or its second boundary changed, and r²SCAN's work of separation was 0.83 J/m². So the half of it around that boundary was held, which can leave the work a few per cent high.", "55% of the cell's atoms fit neither grain, so this is a wide layer, perhaps of another phase, whose energy needn't be a sharp boundary's and may depend on the cell.", "So small an energy is sensitive to the k-points. "]}, "run_times": ["search for the boundary's low forms, on the learned potential NEP89 (in LAMMPS) and the learned potential PET-MAD, 4 runs: 770 to 1,103 s each on 16 vCPUs (AMD EPYC, Intel Xeon).", "r²SCAN relaxation of the bulk, in our DFT code (2 atoms): 117 s on 16 vCPUs (AMD EPYC).", "r²SCAN relaxation of one form of the boundary, with single points of it and of the perfect crystal, in our DFT code, 6 runs (40 to 44 atoms): 135 to 369 s each on 16 vCPUs (AMD EPYC, AMD EPYC 9755, Intel Xeon).", "r²SCAN single points of the bicrystal and the perfect crystal, in our DFT code, 2 runs (40 atoms): 153 to 188 s each on 16 vCPUs (AMD EPYC, Intel Xeon).", "search for the weakest cut, on the learned potential PET-MAD, 2 runs (40 atoms): 30 to 37 s each on 16 vCPUs (Intel Xeon).", "r²SCAN relaxation and single point of the cleaved cell, in our DFT code, 4 runs (40 atoms): 213 to 731 s each on 16 vCPUs (AMD EPYC, Intel Xeon).", "PBEsol relaxation of the bulk, in our DFT code (2 atoms): 77 s on 16 vCPUs (AMD EPYC).", "PBEsol single points of the bicrystal and the perfect crystal, in our DFT code (40 atoms): 151 s on 16 vCPUs (Intel Xeon).", "PBEsol single point of the cleaved cell, in our DFT code (40 atoms): 246 s on 16 vCPUs (Intel Xeon).", "RPBE relaxation of the bulk, in our DFT code (2 atoms): 103 s on 16 vCPUs (AMD EPYC).", "RPBE single points of the bicrystal and the perfect crystal, in our DFT code (40 atoms): 197 s on 16 vCPUs (Intel Xeon).", "RPBE single point of the cleaved cell, in our DFT code (40 atoms): 226 s on 16 vCPUs (Intel Xeon).", "search for the perfect crystal's weakest flat cut, on the learned potential PET-MAD (20 atoms): 25 s on 8 vCPUs (AMD EPYC).", "r²SCAN relaxation and single point of the cleaved cell, in our DFT code (20 atoms): 180 s on 8 vCPUs (AMD EPYC)."]}